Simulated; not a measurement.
{"formula": "Li4Al3Ge3O12Br", "space_group": "P-43n", "property": "surface energy and band edges", "of": {"face": "(2 1 0)", "terminations": ["half a plane of O, with O at 0.16 Å, LiO at 0.31 Å, Al4Br at 0.49 Å, LiO at 0.67 Å, O at 0.82 Å, 2 O at 1.01 Å and LiO2 at 1.17 Å beneath it as cut", "half a plane of O, with LiO2 at 0.14 Å, AlGe at 0.43 Å, LiO2 at 0.72 Å, 2 O at 0.89 Å, O at 1.07 Å, LiO at 1.21 Å, Ge4Br at 1.40 Å, LiO at 1.58 Å, O at 1.73 Å, 2 O at 1.90 Å, LiO2 at 2.07 Å, AlGe at 2.36 Å, LiO2 at 2.65 Å, 2 O at 2.81 Å and O at 3.00 Å beneath it as cut"]}, "method": {"name": "r²SCAN on a slab", "program": "dft"}, "notes": ["The cut leaves half of one plane on each side, and a face that ends in a whole plane can have very different values.", "The cut breaks 4.2 Al–O (1.75 Å), 3.6 Li–O (2.00 Å), 1.8 Ge–O (1.75 Å) and 1.8 Li–Br (2.68 Å) bonds per nm², for the two new faces together.", "The slab's two sides differ, so its energy and stress are their means, and any pair of numbers is in the order of the terminations.", "The slab is bare and stoichiometric. A learned potential (PET-OMat) chose its cut.", "The remaining notes are on the crystal's structure and ground state.", "The gap in r²SCAN is typically 20 to 30% too narrow, by our tests."], "caution": "Some of these results are doubtful; see the notes after them.", "structure": {"cell": {"a": 8.645}, "sites": [["Li", "8e", 0.1791, 0.1791, 0.1791], ["Al", "6c", 0.25, 0.5, 0], ["Ge", "6d", 0.25, 0, 0.5], ["O", "24i", 0.0971, 0.3621, 0.6384], ["Br", "2a", 0, 0, 0]], "relaxed_in": "r²SCAN", "starting_structure": "a calculated one from the Materials Project", "slab": {"atoms": 230, "thickness_A": 19.3, "surface_cell": {"a": 8.65, "b": 19.33, "gamma": 90.0}}}, "values": {"mean_surface_energy_J_per_m2": null, "ionisation_energy_eV": null, "electron_affinity_eV": null}, "ground_state": {"method": "r²SCAN", "program": "dft", "energy_above_hull_meV_per_atom": 2, "magnetic_order": "none"}, "notes_on_the_results": {"notes": ["As cut, the slab has an electric field inside, from a polar cut or from charge that passes between its sides, and it wasn't relaxed. Another termination of this face needn't have one. Such a field tilts a slab's levels, and makes its energy depend on its thickness. So its figures are unreliable, and none is given as a value."], "on_the_method": {"known_error": "None applies, since it gives no value."}}, "run_times": {"this_property": ["The learned potential PET-OMat, first guess at the structure, which DFT may not use (46 atoms): 10 s on 4 vCPUs (AMD EPYC).", "The learned potential PET-OMat, screening and relaxations of candidate slabs, 8 runs: from 9 s (at most 128 atoms) to 9.4 min (at most 200 atoms, 6 faces) on 16 vCPUs, summing to 32 min.", "r²SCAN single point, 22 runs: from 13 s (92 atoms, 2 k-points, cell with vacuum) to 19 min (276 atoms, 15 k-points, cell with vacuum) on 16 vCPUs (AMD EPYC), summing to 1.7 h.", "r²SCAN single point, 5 runs (46 atoms): from 20 s (3×3×3 k-mesh) to 75 s (42 k-points) on 4 vCPUs (AMD EPYC), summing to 3.6 min.", "r²SCAN relaxation in a fixed cell, 2 runs (4 k-points, cell with vacuum): 56 s (92 atoms, 8 steps) and 72 s (138 atoms, 7 steps) on 16 vCPUs (AMD EPYC).", "r²SCAN single point with band energies (138 atoms, 6 k-points, bands at 17 k-points, cell with vacuum): 2.5 min on 16 vCPUs (AMD EPYC).", "r²SCAN single point with band energies (46 atoms, 3×3×3 k-mesh, bands at 1 k-point): 17 s on 4 vCPUs (AMD EPYC).", "HSE06 single point with band energies (46 atoms, 3×3×3 k-mesh, bands at 1 k-point): 31 s on 32 vCPUs (AMD EPYC).", "HSE06 single point (92 atoms, 2 k-points, cell with vacuum): 78 s on 16 vCPUs (AMD EPYC).", "Together these used 38 vCPU-hours.", "These runs were for 8 cuts of its faces together."]}}